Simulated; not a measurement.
{"reaction": "[Pb(C₂H₃O₂)(H₂O)₃]⁺ ⇌ [Pb(C₂H₃O₂)(OH)(H₂O)] + H₂O + H⁺", "what": "Loss of a proton from Pb(II) with 1 × acetate, at a net charge of +1", "ligand": {"name": "acetate", "as_a_neutral_molecule": "C₂H₄O₂", "SMILES_without_its_movable_protons,_and_with_its_donors_numbered": "[O-:1]C(C)=[O:2]"}, "about": "An equilibrium in water at 25 °C and infinite dilution, of the sort that decides what wet etches, cleans and polishes dissolve and keep in solution. A complex here has one central atom, and is given in its lowest form found, with whatever number of bound waters that has. Ions and ligands are crossed to fill series, so many of these species would really precipitate, polymerise or react further, or form too slowly to be seen, and none of that is considered.", "series": ["Loss of a proton from M(II) with 1 × acetate, at a net charge of +1", "Loss of a proton from Pb(II) with 1 × L, at a net charge of +1", "Loss of a proton from Pb(II) with n × acetate, at a net charge of +2 − n", "Loss of a proton from Pb(II) with 1 × acetate, at a net charge of q"], "method": {"solvent": "There are two models of the water, both inside a continuum. The fuller one gives each solute 12 explicit outer waters, beyond any that are bound to its centre. The other has no outer waters. The continuum has no hydrogen bonds, and hydrates small or highly charged ions too weakly, so without outer waters a reaction that neutralises charge is often too favourable by many powers of ten.", "structures": "The learned potential OrbMol-v2, with a cheap continuum and corrections from DFT, searched the number of bound waters, the donors, the protons' places, the shape and the conformation. The lowest forms were then relaxed in B3LYP-D4 by PySCF, in C-PCM water with SMD's radii, with def2-SVP on H to F, def2-TZVP on heavier atoms (less the main groups' f functions), and diffuse functions on N, chalcogens and halogens. They were ranked by their free energy in ωB97M-V, the main method, less 8 kJ/mol for each bound water, which is our estimate of its gain from outer waters. The lowest was given outer waters, as were any close second and any likely form with one or two more bound waters, which may last only among outer ones. The lowest of those was then taken, by that method and the potential's vibrations, or by DFT's own where those were in doubt. It's used in every method. The model with no outer waters uses the form from which that cluster was begun, which needn't be its own lowest. Except under its clusters, a species is described below as it is with no outer waters.", "outer_waters": "The learned potential searched about 250 arrangements of the outer waters on that form, and B3LYP-D4 relaxed the whole of the likeliest cluster in which the solute keeps its protons and ligands. Its vibrations are from one-sided differences of DFT's forces, less the potential's estimate of their anharmonic error. A solute X has the chemical potential of X(H₂O)₁₂, less that of (H₂O)₁₂ at a twelfth of the liquid's concentration. One minimum so stands for the liquid's many arrangements. Bound waters may come off as it relaxes, which leaves more than 12 outer ones, and those further ones are subtracted at water's own chemical potential. The solute's conformation isn't searched again among the waters, so it may keep an inner hydrogen bond that they would really open. A free ligand, or an ion with only water's ligands, usually has the mean of two or three independent searches. Any CCSD(T) value with outer waters is ωB97M-V's, plus what CCSD(T) changes in the reaction without them, in which each proton is for this counted as H₃O⁺ less H₂O. There is none if a species has another form among the waters.", "free_energies": "All methods share the terms for nuclear motion: a rigid rotor with B3LYP-D4's unscaled harmonic vibrations, from differences of its forces, with Grimme's free-rotor entropy for modes under about 100 cm⁻¹. Small imaginary wavenumbers, which waters' nearly free turns often give, count as real. The terms include the spin's multiplicity and the symmetry number, which for a complex and its clusters is that of its donors on the nearest ideal polyhedron, halved if it's chiral and its ligand isn't. A linear complex has the whole molecule's, if that is larger. Other forms, conformers and orbital degeneracy aren't counted. Solutes are at 1 mol/L, and water is the pure liquid.", "energies": "Final energies are single points by PySCF, in the def2-TZVPD basis with density fitting, in SMD's continuum of water at 25 °C, with SMD18's radii for Br and I and at least 2 Å for each metal. Elements past Kr have def2's scalar-relativistic core potentials, and there is no other relativity, no spin–orbit coupling and no counterpoise correction. The second continuum is C-PCM, with 1.2 times the van der Waals radii (1.32 Å for H, and at least 2.4 Å for metals) and no surface tensions. The values in a vacuum are on the same structures. There most ions with two or more negative charges don't bind their last electrons, which only the basis holds in. CCSD(T) is a composite estimate of its basis limit in a vacuum, with ωB97M-V's solvation energy added: Hartree–Fock in quadruple zeta, MP2's correlation extrapolated from triple and quadruple zeta (both by PySCF), and Psi4's DLPNO-CCSD(T) less its local MP2 in triple zeta, with its normal cut-offs, but for a tight one on pairs and looser ones on triples. The bases are jun-cc-pV(n+d)Z for H, B to F and Al to Cl, cc-pwCVnZ for the d block, and aug-cc-pwCVnZ less its highest diffuse shell for the heavier p block, with core potentials from Cu on. The d block's outer cores and the heavier p block's d shells are correlated, and other cores are frozen. On 14 small reactions of ours, the local approximation was 0.014 eV (0.6% of their mean size) from canonical CCSD(T) on average, and at most 0.04 eV (3%), and bound every complex a little too weakly.", "water": "With outer waters, a water molecule's chemical potential is the step from (H₂O)₁₂ to (H₂O)₁₃, by the means of about 16 searches of each. Without them, it's that of one molecule in the continuum, at 55.34 mol/L.", "protons": "With outer waters, the proton's chemical potential is calculated, as the step from (H₂O)₁₂ to H⁺(H₂O)₁₂. Without them it isn't calculated: its hydration free energy is −1112.5 kJ/mol, which Tissandier and colleagues derived from measurements (as given by Kelly, Cramer and Truhlar, J. Phys. Chem. B 111, 408).", "properties": "Charges, spins and Wiberg's bond orders are of ωB97M-V's orbitals in SMD, in intrinsic atomic orbitals that are built on the free atoms' Hartree–Fock orbitals. The frontier levels are that calculation's too, where the lowest empty one is often a diffuse state, and the dipole is about the centre of mass.", "tests": "Of 464 species that were searched again with twice the starts, 13 came out over 14 kJ/mol lower with outer waters, which is 2.5 powers of ten in a constant, and 13 as much higher. The largest fall was 25 kJ/mol. Of 925 searches of outer waters on ions that had several, 1 ended over 25 kJ/mol above their middle one, or the lower of two. Such a stray is left out, but wouldn't be noticed in a complex with a ligand, which nearly always has only one. In 189 reactions with no outer waters, ωB97M-V/def2-QZVPPD was 2.9 kJ/mol from the main method on average (4.2% of their free energies' mean size). In 189 reactions with no outer waters, ωB97M-V by Psi4 was 0.9 kJ/mol from the main method on average (1.3% of their free energies' mean size).", "runs": "The runs below include those on rival forms, whose warnings needn't apply to the forms that are used."}, "results": [{"model": "with 12 outer waters", "equation": "[Pb(C₂H₃O₂)(H₂O)₃]⁺ ⇌ [Pb(C₂H₃O₂)(OH)(H₂O)] + H₂O + H⁺", "known_error": "Against 183 pKa values of complexes and oxoacids that were measured, or follow from measured constants, ωB97M-V's values with 12 outer waters were 1.6 powers of ten off on average (26% of their mean size), with a mean error of −0.3. The other methods' average misses were: PBE0-D3(BJ) 2.2, r²SCAN-D4 2.6, CCSD(T) 2.1 (on 81). Between like-charged cases that differ only in the ion or the ligand, the 1548 changes were off by 55% of their measured mean size, and 90% of the 1221 of a power of ten or more had the right sign. Within one oxidation state, the 563 changes were off by 80% of their measured mean size, and 85% of the 362 of a power of ten or more had the right sign. The check of ωB97M-V, whose marks were 2 powers of ten, 50% and 85%, was missed. For the 50 with this case's charges, the mean error was −0.1, with a standard deviation of 2.5. For the 4 with this ion, the mean error was −1.1. Too few have this ligand to give an error for those.", "scatter": "Independent searches of one solute's outer waters scatter by about 6 kJ/mol, which here is a standard deviation of about 1.4 in the value.", "pKa": {"ωB97M-V": 7.6, "PBE0-D3(BJ)": 5.6, "r²SCAN-D4": 4.6, "CCSD(T)": 7.1}, "agreement": "The 4 methods agree in sign, and span 3.0, or 39% of ωB97M-V's value. They share the structures and the model of the water, whose errors aren't in that spread."}, {"model": "with no outer waters", "equation": "[Pb(C₂H₃O₂)(H₂O)₃]⁺ ⇌ [Pb(C₂H₃O₂)(OH)(H₂O)] + H₂O + H⁺", "known_error": "Against 184 pKa values of complexes and oxoacids that were measured, or follow from measured constants, ωB97M-V's values with no outer waters were 3.7 powers of ten off on average (61% of their mean size), with a mean error of −1.6. The other methods' average misses were: PBE0-D3(BJ) 3.7, r²SCAN-D4 3.6, LC-ωPBE-D3(BJ) 3.8, CCSD(T) 4.3 (on 98). Between like-charged cases that differ only in the ion or the ligand, the 1583 changes were off by 91% of their measured mean size, and 87% of the 1256 of a power of ten or more had the right sign. Within one oxidation state, the 564 changes were off by 118% of their measured mean size, and 85% of the 363 of a power of ten or more had the right sign. The check of ωB97M-V, whose marks were 2 powers of ten, 50% and 85%, was missed. For the 50 with this case's charges, the mean error was −2.6, with a standard deviation of 3.1. For the 4 with this ion, the mean error was −1.7. Too few have this ligand to give an error for those.", "pKa": {"ωB97M-V": 6.4, "PBE0-D3(BJ)": 8.7, "r²SCAN-D4": 7.6, "LC-ωPBE-D3(BJ)": 8.6, "CCSD(T)": 7.6}, "agreement": "The 5 methods agree in sign, and span 2.3, or 36% of ωB97M-V's value. They share the structures and the model of the water, whose errors aren't in that spread.", "in_another_continuum": {"ωB97M-V in C-PCM": 4.9}}], "free_energy's_parts_kJ_per_mol": {"ωB97M-V energy in a vacuum": 1032.2, "ωB97M-V SMD solvation": 191.7, "the protons' cited hydration": -1112.5, "B3LYP-D4 nuclear motion, with spin and symmetry": -74.8, "total with no outer waters": 36.5, "ωB97M-V change to the model with outer waters": 6.9, "total with 12 outer waters": 43.4}, "species": [{"species": "[Pb(C₂H₃O₂)(H₂O)₃]⁺", "spin": "singlet", "coordination_number": 5, "shape": "irregular, and nearest to square pyramidal", "opposite_each_other": ["H₂O and H₂O"], "bonds_to_the_centre": [{"donor": "carboxyl O of C₂H₃O₂", "B3LYP-D4_lengths_Å": [2.439, 2.615], "ωB97M-V_bond_orders": [0.3, 0.21]}, {"donor": "H₂O", "B3LYP-D4_lengths_Å": [2.581, 2.613, 2.62], "ωB97M-V_bond_orders": [0.22, 0.21, 0.21]}], "ωB97M-V_charges_e": {"Pb": 1.33, "C₂H₃O₂": -0.67, "H₂O, on average": 0.11}, "most_positive_proton": {"on": "O", "ωB97M-V_charge_e": 0.427, "B3LYP-D4_bond_length_Å": 0.972}, "ωB97M-V_levels_eV": {"highest filled": -10.162, "lowest empty": 0.586}, "ωB97M-V_dipole_D": 10.1, "ωB97M-V_SMD_solvation_energy_kJ_per_mol": -345.3, "CCSD_T1_diagnostic": 0.0148, "B3LYP-D4_zero_point_energy_kJ_per_mol": 315.4, "symmetry_number": 1, "searched": {"relaxations by the learned potential": 528, "constitutions ranked by DFT": 63, "forms that DFT began to relax": 12}, "other_forms": [{"form": "[Pb(C₂H₃O₂)(H₂O)₄]⁺", "spin": "singlet", "shape": "square pyramidal", "donors": {"carboxyl O of C₂H₃O₂": 1, "H₂O": 4}, "free_energy_above_it_with_no_outer_waters_kJ_per_mol": {"ωB97M-V": 15.4, "PBE0-D3(BJ)": 13.2, "r²SCAN-D4": 11.7, "LC-ωPBE-D3(BJ)": 18.6}}, {"form": "[Pb(C₂H₃O₂)(H₂O)₂]⁺", "spin": "singlet", "shape": "pyramidal, with the ion at the apex", "donors": {"carboxyl O of C₂H₃O₂": 2, "H₂O": 2}, "free_energy_above_it_with_no_outer_waters_kJ_per_mol": {"ωB97M-V": 1.4, "PBE0-D3(BJ)": 0.7, "r²SCAN-D4": 3.9, "LC-ωPBE-D3(BJ)": -1.3}}], "B3LYP-D4_harmonic_wavenumbers_cm⁻¹": "100i 30 42 45 56 72 73 79 86 112 118 130 168 183 195 229 316 340 367 390 409 441 468 615 681 958 1017 1048 1346 1399 1422 1463 1534 1568 1572 1573 3045 3130 3167 3750 3750 3752 3827 3829 3831", "B3LYP-D4_atoms_Å": "Pb 0.000 0.000 0.000; O -0.553 -0.256 2.361; C -1.371 0.721 2.455; C -2.058 0.967 3.774; O -1.620 1.449 1.453; H -2.474 1.982 3.822; H -1.363 0.796 4.609; H -2.883 0.242 3.871; O -2.050 -1.621 0.020; O 1.309 -2.105 0.719; O 1.843 1.362 1.270; H 2.237 -2.071 0.431; H -2.186 -1.954 0.922; H 1.967 1.015 2.168; H -1.896 -2.415 -0.518; H 1.351 -2.174 1.687; H 2.717 1.291 0.851", "forms_compared_with_outer_waters": {"about": "Each is from its own search, and as DFT left it. Their free energies are by ωB97M-V and the learned potential's vibrations, and are unsure by about 10 kJ/mol. ", "forms": [{"form": "[Pb(C₂H₃O₂)(H₂O)₃]⁺", "spin": "singlet", "shape": "square pyramidal", "donors": {"carboxyl O of C₂H₃O₂": 2, "H₂O": 3}, "free_energy_kJ_per_mol": 0}, {"form": "[Pb(C₂H₃O₂)(H₂O)₄]⁺", "spin": "singlet", "shape": "square pyramidal", "donors": {"carboxyl O of C₂H₃O₂": 1, "H₂O": 4}, "free_energy_kJ_per_mol": 16}, {"form": "[Pb(C₂H₃O₂)(H₂O)₅]⁺", "spin": "singlet", "shape": "pentagonal pyramidal", "donors": {"carboxyl O of C₂H₃O₂": 1, "H₂O": 5}, "free_energy_kJ_per_mol": 18}]}, "its_clusters_with_outer_waters": [{"hydrogen_bonds_given_to_the_outer_waters": 6, "hydrogen_bonds_taken_from_them": 4, "ωB97M-V_charge_on_them_e": 0.24, "B3LYP-D4_bonds_to_the_centre_Å": {"carboxyl O of C₂H₃O₂": [2.413, 2.819], "H₂O": [2.53, 2.584, 2.6]}, "ωB97M-V_chemical_potential_less_that_with_no_outer_waters_kJ_per_mol": 4.8}], "the_first_cluster's_B3LYP-D4_atoms_Å": "Pb 0.000 0.000 0.000; O 0.089 -0.337 2.388; C -1.015 0.163 2.813; C -1.244 0.177 4.303; O -1.865 0.633 2.018; H -2.267 0.486 4.548; H -0.531 0.883 4.760; H -1.035 -0.818 4.723; O -0.677 -2.508 0.101; O 2.333 -0.966 0.162; O 1.145 2.162 0.833; H 2.625 -1.170 -0.760; H -0.225 -3.109 0.750; H 2.042 1.885 1.129; H -0.368 -2.741 -0.811; H 2.913 -0.251 0.521; H 1.269 2.659 -0.014; O 0.455 -4.062 1.998; H 1.387 -3.738 2.060; H 0.523 -4.998 1.759; O 2.490 -0.566 3.669; H 1.570 -0.467 3.323; H 2.767 -1.431 3.301; O 3.487 0.977 1.671; H 3.244 0.479 2.497; H 4.393 1.296 1.790; O 0.117 -2.598 -2.494; H 1.051 -2.302 -2.511; H -0.407 -1.813 -2.774; O 1.177 3.376 -1.614; H 1.885 3.047 -2.189; H 0.351 2.950 -1.952; O -3.795 -0.465 -1.545; H -3.037 -0.566 -2.162; H -3.675 -1.174 -0.868; O -2.951 1.858 -0.372; H -3.328 1.021 -0.749; H -2.584 1.587 0.490; O 2.897 -2.860 2.063; H 3.716 -3.347 1.889; H 2.768 -2.255 1.292; O -1.178 2.189 -2.410; H -1.795 2.143 -1.629; H -1.620 2.769 -3.049; O 2.821 -1.707 -2.408; H 3.487 -2.401 -2.533; H 3.051 -1.018 -3.051; O -3.372 -2.360 0.418; H -3.767 -3.222 0.220; H -2.396 -2.492 0.315; O -1.517 -0.448 -3.215; H -1.314 0.495 -2.996; H -1.731 -0.451 -4.160"}, {"species": "[Pb(C₂H₃O₂)(OH)(H₂O)]", "spin": "singlet", "coordination_number": 4, "shape": "irregular, and nearest to seesaw", "bonds_to_the_centre": [{"donor": "carboxyl O of C₂H₃O₂", "B3LYP-D4_lengths_Å": [2.448, 2.672], "ωB97M-V_bond_orders": [0.3, 0.18]}, {"donor": "OH", "B3LYP-D4_lengths_Å": [2.228], "ωB97M-V_bond_orders": [0.6]}, {"donor": "H₂O", "B3LYP-D4_lengths_Å": [2.626], "ωB97M-V_bond_orders": [0.2]}], "ωB97M-V_charges_e": {"Pb": 1.25, "C₂H₃O₂": -0.69, "H₂O": 0.1, "OH": -0.66}, "most_positive_proton": {"on": "O", "ωB97M-V_charge_e": 0.423, "B3LYP-D4_bond_length_Å": 0.971}, "ωB97M-V_levels_eV": {"highest filled": -9.7, "lowest empty": 0.766}, "ωB97M-V_dipole_D": 6.19, "ωB97M-V_SMD_solvation_energy_kJ_per_mol": -122.8, "CCSD_T1_diagnostic": 0.0166, "B3LYP-D4_zero_point_energy_kJ_per_mol": 222.2, "symmetry_number": 0.5, "searched": {"relaxations by the learned potential": 176, "constitutions ranked by DFT": 25, "forms that DFT began to relax": 9}, "other_forms": [{"form": "[Pb(C₂H₃O₂)(OH)(H₂O)₂]", "spin": "singlet", "shape": "square pyramidal", "donors": {"carboxyl O of C₂H₃O₂": 2, "H₂O": 2, "OH": 1}, "free_energy_above_it_with_no_outer_waters_kJ_per_mol": {"ωB97M-V": 8.6, "PBE0-D3(BJ)": 9.8, "r²SCAN-D4": 6.6, "LC-ωPBE-D3(BJ)": 11.7}}, {"form": "[Pb(C₂H₃O₂)(OH)]", "spin": "singlet", "shape": "trigonal pyramidal", "donors": {"carboxyl O of C₂H₃O₂": 2, "OH": 1}, "free_energy_above_it_with_no_outer_waters_kJ_per_mol": {"ωB97M-V": -1.7, "PBE0-D3(BJ)": -2.3, "r²SCAN-D4": 1.2, "LC-ωPBE-D3(BJ)": -3.5}}], "B3LYP-D4_harmonic_wavenumbers_cm⁻¹": "31 53 57 70 91 99 102 125 149 178 198 344 390 404 469 614 648 675 953 1016 1047 1344 1401 1420 1456 1539 1572 3044 3128 3164 3752 3787 3830", "B3LYP-D4_atoms_Å": "Pb 0.000 0.000 0.000; O -1.420 1.877 0.671; C -0.514 2.675 1.091; C -0.934 4.028 1.613; O 0.705 2.354 1.048; H -1.151 4.677 0.748; H -0.136 4.490 2.208; H -1.856 3.944 2.205; O -2.440 -0.704 -0.666; O 0.224 0.910 -2.022; H -0.149 1.805 -2.023; H -2.910 0.058 -1.042; H -2.425 -1.360 -1.383", "forms_compared_with_outer_waters": {"about": "Each is from its own search, and as DFT left it. Their free energies are by ωB97M-V and the learned potential's vibrations, and are unsure by about 10 kJ/mol. ", "forms": [{"form": "[Pb(C₂H₃O₂)(OH)(H₂O)]", "spin": "singlet", "shape": "pyramidal, with the ion at the apex", "donors": {"carboxyl O of C₂H₃O₂": 2, "H₂O": 1, "OH": 1}, "free_energy_kJ_per_mol": 0}, {"form": "[Pb(C₂H₃O₂)(OH)(H₂O)₃]", "spin": "singlet", "shape": "pentagonal pyramidal", "donors": {"carboxyl O of C₂H₃O₂": 2, "H₂O": 3, "OH": 1}, "free_energy_kJ_per_mol": 5}, {"form": "[Pb(C₂H₃O₂)(OH)(H₂O)₂]", "spin": "singlet", "shape": "square pyramidal", "donors": {"carboxyl O of C₂H₃O₂": 2, "H₂O": 2, "OH": 1}, "free_energy_kJ_per_mol": 7}]}, "its_clusters_with_outer_waters": [{"hydrogen_bonds_given_to_the_outer_waters": 3, "hydrogen_bonds_taken_from_them": 5, "ωB97M-V_charge_on_them_e": -0.21, "B3LYP-D4_bonds_to_the_centre_Å": {"carboxyl O of C₂H₃O₂": [2.471, 2.753], "OH": [2.259], "H₂O": [2.468]}, "ωB97M-V_chemical_potential_less_that_with_no_outer_waters_kJ_per_mol": -4.4}], "the_first_cluster's_B3LYP-D4_atoms_Å": "Pb 0.000 0.000 0.000; O -1.422 1.868 0.771; C -0.543 2.749 1.056; C -1.005 4.141 1.403; O 0.685 2.467 1.010; H -1.244 4.660 0.459; H -0.219 4.703 1.924; H -1.922 4.107 2.007; O -2.229 -0.501 -0.933; O 0.341 1.086 -1.951; H 1.265 1.417 -1.986; H -2.613 0.277 -1.418; H -2.254 -1.258 -1.584; O -4.365 -0.569 -3.589; H -3.634 -1.207 -3.437; H -4.071 0.251 -3.135; O -2.460 -2.438 -2.739; H -1.606 -2.763 -3.110; H -2.998 -3.205 -2.433; O -0.222 -0.137 -4.209; H -1.165 0.028 -4.363; H -0.013 0.329 -3.339; O -4.145 2.129 0.541; H -3.171 2.123 0.705; H -4.406 1.197 0.698; O -5.826 -1.870 -1.563; H -5.444 -1.471 -0.750; H -5.402 -1.368 -2.299; O -4.491 -0.691 0.615; H -3.611 -0.725 0.165; H -4.386 -1.201 1.433; O -3.452 1.631 -2.119; H -3.825 1.918 -1.253; H -2.690 2.242 -2.295; O 2.973 2.194 -2.088; H 3.656 1.580 -1.781; H 2.908 2.878 -1.376; O -4.375 -4.189 -1.831; H -4.221 -4.561 -0.949; H -4.960 -3.402 -1.682; O -1.224 3.136 -2.435; H -1.038 3.417 -3.343; H -0.586 2.374 -2.256; O 0.013 -2.818 -3.850; H 0.699 -2.974 -3.183; H 0.006 -1.833 -3.988; O 2.534 4.080 -0.130; H 3.260 4.247 0.489; H 1.865 3.564 0.387"}], "run_times": ["a search by a learned potential (OrbMol-v2, with a cheap continuum), with single points by B3LYP-D4 in C-PCM water in PySCF, 2 runs (3 to 20 atoms): 18 to 299 s each on 8 vCPUs (AMD EPYC, Intel Xeon).", "relaxation of the likeliest forms by B3LYP-D4 in C-PCM water, in PySCF, 5 runs (17 to 26 atoms): 137 to 1,356 s each on 8 vCPUs (AMD EPYC, Intel Xeon).", "a search by a learned potential (OrbMol-v2, with a cheap continuum), with single points and forces by B3LYP-D4 in C-PCM water in PySCF, 3 runs (23 to 26 atoms): 420 to 596 s each on 8 vCPUs (AMD EPYC, Intel Xeon).", "relaxation of the likeliest forms by B3LYP-D4 in C-PCM water, in PySCF (3 atoms): 17 s on 4 vCPUs (AMD EPYC).", "vibrations by B3LYP-D4 in C-PCM water, in PySCF, 3 runs (3 to 13 atoms): 5 to 630 s each on 4 vCPUs (AMD EPYC).", "def2-TZVPD single points in PySCF, in four functionals in SMD water, and in ωB97M-V also in C-PCM and a vacuum, 11 runs (3 to 23 atoms): 11 to 859 s each on 4 vCPUs (AMD EPYC, Intel Xeon).", "vibrations by B3LYP-D4 in C-PCM water, in PySCF, 4 runs (14 to 20 atoms): 172 to 355 s each on 16 vCPUs (AMD EPYC).", "a search for forms with more bound waters by a learned potential (OrbMol-v2, with a cheap continuum), with single points by B3LYP-D4 in C-PCM water in PySCF, 2 runs (22 to 26 atoms): 116 to 165 s each on 8 vCPUs (AMD EPYC).", "a search of outer waters by a learned potential (OrbMol-v2, with a cheap continuum), 6 runs (49 to 59 atoms): 440 to 1,146 s each on 32 vCPUs (AMD EPYC, Intel Xeon).", "relaxation with outer waters by B3LYP-D4 in C-PCM water, in PySCF, 6 runs (49 to 59 atoms): 592 to 1,472 s each on 16 vCPUs (AMD EPYC, Intel Xeon).", "def2-TZVPD single points in PySCF, in three functionals in SMD water, 3 runs (49 to 53 atoms): 661 to 1,459 s each on 16 vCPUs (AMD EPYC).", "def2-TZVPD single points in PySCF, in three functionals in SMD water, 3 runs (55 to 59 atoms): 756 to 931 s each on 32 vCPUs (AMD EPYC, Intel Xeon).", "vibrations with outer waters by B3LYP-D4 in C-PCM water, in PySCF, 4 runs (49 to 53 atoms): 1,169 to 1,978 s each on 32 vCPUs (AMD EPYC, Intel Xeon)."]}